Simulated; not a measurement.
{"material": "amorphous Dy₀.₈Ta₀.₂O₁.₇ on GaN", "family": "amorphous insulators on GaN and silicon carbide", "design": {"channel": "GaN", "host": "Dy", "guest": "Ta", "share": 0.2, "nitrogen": 0}, "what": "one cell of amorphous Dy₀.₈Ta₀.₂O₁.₇", "formula": "Dy29Ta7O61", "method": "Quenched from the melt with the learned potential PET-MAD, which also gave the vibrations, and relaxed with its cell in r²SCAN (our DFT code). The gap with vibrations is from one snapshot, so its difference from the gap at rest is noisy. A gap is at Γ. It passes over one filled level for every 20 anions, and up to as many empty ones that are spread over fewer than ten atoms. The optical permittivity is from r²SCAN in VASP.", "check_against_measurements": {"summary": "Barriers for holes were compared with 18 photoemission values from three groups, mostly of simple oxides on GaN. A change of insulator within one group's values was 0.63 eV off, against 1.03 eV for predicting no change, but among the metal oxides alone it was hardly better than predicting no change. Barriers for electrons failed the same check (1.6 eV off, no better than no change), and oxynitrides, the interface's own dipole and the other properties are unchecked.", "properties": {"barrier for holes": {"bar": "missed, with an error in a change of 0.63 eV, where 0.5 was allowed and predicting no change gives 1.03", "least_change_taken_as_resolved": "0.65 eV"}}, "failed": {"barrier for electrons": "an error in a change of 1.63 eV, against a bar of 0.50 and 1.60 for predicting no change"}}, "known_limit": "Against 12 measured cases on GaN and SiC, ten of this method's conduction edges were within about 0.8 eV, as often high as low. MgO's was about 3 eV too low, and that of an oxide of Al and Ti 1.5 eV too high. So a change in the barrier for electrons between insulators was no better than predicting none. Where our DFT code holds a lanthanide's 4f shell in the core, it uses pslibrary's PAW files with an added f projector. That projector was set by agreement with VASP, so a repeat in VASP isn't wholly independent.", "caveats": ["The learned potential treated Dy as Y. DFT has Dy with its 4f shell in the core, so the edges leave out any 4f levels.", "By our own rule, a cell is partly crystallised if its cations' strongest Bragg peak is over half a perfect crystal's. Glassy ones have 0.15 to 0.4 of it, and some lie between.", "The hybrid's gaps of these glasses can miss those of real films by about 2 eV either way. Silica's is 9.9 eV against a measured 8.9 (Afanas'ev and Stesmans, 2000), and MgO's barriers on GaN are 2.3 eV for holes and 0.1 for electrons, against a measured 1.2 and 2.8 (Supardan and colleagues, 2019)."], "quench_ps": 14.1, "partly_crystallised": false, "density_g_cm3": 8.239, "optical_permittivity_zz": 3.855, "gap_ev": {"r2scan": 4.313, "hse06": 5.303, "dielectric_dependent_pbe0": 6.127, "dielectric_dependent_pbe0_with_vibrations": 5.973}, "cations": {"Dy": {"anions_around": 6.724, "median_bond_angstrom": 2.303}, "Ta": {"anions_around": 5.286, "median_bond_angstrom": 1.949}}, "largest_force_left_ev_angstrom": 0.664, "structure_from_learned_potential": {"lattice_angstrom": [[11.36, 0.0, 0.0], [0.0, 11.36, 0.0], [0.0, 0.0, 11.36]], "sites_fractional": [["Dy", 0.8014, 0.44, 0.4641], ["O", 0.8889, 0.8659, 0.0827], ["O", 0.5495, 0.7684, 0.5175], ["Ta", 0.1027, 0.6657, 0.6954], ["Dy", 0.5561, 0.8284, 0.0918], ["Dy", 0.7071, 0.0691, 0.7874], ["Dy", 0.3132, 0.4008, 0.1214], ["Dy", 0.3422, 0.7899, 0.5305], ["O", 0.7866, 0.0919, 0.9951], ["O", 0.6983, 0.2777, 0.1381], ["O", 0.9864, 0.4883, 0.3943], ["Dy", 0.002, 0.9969, 0.484], ["O", 0.1739, 0.7835, 0.1523], ["O", 0.4557, 0.8932, 0.6889], ["O", 0.2695, 0.0502, 0.8475], ["Dy", 0.799, 0.7631, 0.5681], ["Dy", 0.2421, 0.1631, 0.5897], ["O", 0.5444, 0.13, 0.8762], ["Dy", 0.2209, 0.071, 0.0458], ["Ta", 0.5638, 0.9372, 0.5634], ["O", 0.7487, 0.6178, 0.4628], ["O", 0.0102, 0.1286, 0.0792], ["O", 0.3807, 0.6577, 0.3867], ["O", 0.6553, 0.4903, 0.2566], ["Ta", 0.9323, 0.0062, 0.9989], ["Dy", 0.4016, 0.026, 0.278], ["O", 0.0605, 0.5085, 0.7411], ["O", 0.6781, 0.7358, 0.2243], ["Dy", 0.0516, 0.688, 0.4066], ["Dy", 0.4136, 0.268, 0.8957], ["Dy", 0.8379, 0.4535, 0.7796], ["O", 0.0916, 0.9295, 0.9854], ["O", 0.1276, 0.0111, 0.6286], ["O", 0.9964, 0.7463, 0.6018], ["Dy", 0.1454, 0.3882, 0.8808], ["Dy", 0.1353, 0.9239, 0.7942], ["O", 0.2347, 0.7686, 0.696], ["Dy", 0.9563, 0.1942, 0.7203], ["O", 0.3653, 0.6053, 0.1379], ["O", 0.4897, 0.4993, 0.5066], ["Dy", 0.7399, 0.1265, 0.4541], ["O", 0.9463, 0.3474, 0.1893], ["O", 0.6899, 0.4322, 0.6447], ["O", 0.1762, 0.5854, 0.2904], ["O", 0.9101, 0.358, 0.606], ["Ta", 0.0471, 0.477, 0.2135], ["Dy", 0.0384, 0.7347, 0.0414], ["O", 0.8666, 0.0782, 0.5895], ["O", 0.4157, 0.8343, 0.2348], ["O", 0.4147, 0.0281, 0.0709], ["O", 0.5126, 0.5968, 0.7613], ["O", 0.9166, 0.828, 0.4065], ["Dy", 0.4378, 0.9598, 0.868], ["O", 0.0649, 0.729, 0.8479], ["Dy", 0.8523, 0.2867, 0.0181], ["Dy", 0.7914, 0.8947, 0.2673], ["O", 0.7841, 0.242, 0.8007], ["O", 0.2407, 0.256, 0.9982], ["O", 0.4534, 0.3369, 0.7183], ["O", 0.1713, 0.3618, 0.2604], ["O", 0.6113, 0.0941, 0.6044], ["O", 0.3316, 0.4523, 0.9197], ["O", 0.1701, 0.5885, 0.5483], ["O", 0.2044, 0.8056, 0.392], ["O", 0.6849, 0.3038, 0.3923], ["Dy", 0.3152, 0.4733, 0.406], ["O", 0.4163, 0.9749, 0.4731], ["Dy", 0.4286, 0.6123, 0.9472], ["Dy", 0.5975, 0.12, 0.0717], ["O", 0.531, 0.1687, 0.2746], ["Dy", 0.0904, 0.4021, 0.5611], ["O", 0.9439, 0.6164, 0.1781], ["Dy", 0.7467, 0.5806, 0.1155], ["O", 0.9427, 0.0162, 0.8304], ["O", 0.4317, 0.3984, 0.2792], ["O", 0.8029, 0.4689, 0.9693], ["Dy", 0.5802, 0.644, 0.3709], ["O", 0.6272, 0.908, 0.9177], ["O", 0.1431, 0.2706, 0.7115], ["Ta", 0.2934, 0.7196, 0.244], ["O", 0.2235, 0.0902, 0.2397], ["O", 0.9763, 0.3196, 0.8787], ["O", 0.6867, 0.94, 0.436], ["O", 0.2653, 0.3368, 0.5173], ["O", 0.6148, 0.6594, 0.9934], ["O", 0.7909, 0.6503, 0.7343], ["Dy", 0.0599, 0.1925, 0.2737], ["O", 0.1189, 0.4961, 0.0617], ["O", 0.483, 0.3071, 0.0721], ["Dy", 0.6453, 0.7438, 0.8112], ["O", 0.6952, 0.885, 0.6793], ["O", 0.4051, 0.7936, 0.9514], ["Ta", 0.5324, 0.4655, 0.6593], ["O", 0.8947, 0.0726, 0.332], ["O", 0.6409, 0.9731, 0.1814], ["Ta", 0.5853, 0.3276, 0.2512], ["O", 0.0896, 0.1787, 0.4649]]}, "structure_after_r2scan": {"lattice_angstrom": [[11.115, 0.88, -0.287], [0.88, 11.441, -0.221], [-0.287, -0.221, 11.102]], "sites_fractional": [["Dy", 0.8071, 0.4307, 0.4477], ["O", 0.8925, 0.8627, 0.0859], ["O", 0.5334, 0.7778, 0.5299], ["Ta", 0.1238, 0.6355, 0.7188], ["Dy", 0.5283, 0.8338, 0.0871], ["Dy", 0.7176, 0.0745, 0.7803], ["Dy", 0.3011, 0.4752, 0.127], ["Dy", 0.3446, 0.8064, 0.5971], ["O", 0.7902, 0.0888, 0.987], ["O", 0.6429, 0.2902, 0.1062], ["O", 0.9916, 0.3969, 0.3656], ["Dy", 0.0288, 0.9661, 0.4912], ["O", 0.1164, 0.7827, 0.2467], ["O", 0.4455, 0.9468, 0.695], ["O", 0.2231, 0.0739, 0.8848], ["Dy", 0.8192, 0.7636, 0.576], ["Dy", 0.2706, 0.1235, 0.5871], ["O", 0.5485, 0.1567, 0.883], ["Dy", 0.2182, 0.152, 0.0695], ["Ta", 0.5646, 0.9471, 0.5621], ["O", 0.771, 0.6265, 0.4505], ["O", 0.0027, 0.1322, 0.0958], ["O", 0.3948, 0.6057, 0.2855], ["O", 0.6443, 0.4718, 0.2895], ["Ta", 0.9557, 0.994, 0.0187], ["Dy", 0.4222, 0.0452, 0.285], ["O", 0.0476, 0.4979, 0.7372], ["O", 0.6531, 0.6998, 0.2069], ["Dy", 0.0731, 0.6726, 0.4012], ["Dy", 0.4701, 0.344, 0.9046], ["Dy", 0.8473, 0.4607, 0.7672], ["O", 0.1128, 0.9012, 0.0288], ["O", 0.1887, 0.9536, 0.6342], ["O", 0.0229, 0.7331, 0.6125], ["Dy", 0.1544, 0.3804, 0.8756], ["Dy", 0.171, 0.8992, 0.8398], ["O", 0.2636, 0.7197, 0.7345], ["Dy", 0.9796, 0.1789, 0.7155], ["O", 0.2692, 0.6762, 0.089], ["O", 0.4745, 0.5318, 0.5013], ["Dy", 0.75, 0.0936, 0.4403], ["O", 0.8653, 0.4228, 0.1332], ["O", 0.7024, 0.4627, 0.6205], ["O", 0.1758, 0.5191, 0.2886], ["O", 0.9193, 0.3441, 0.6051], ["Ta", 0.0152, 0.4621, 0.1942], ["Dy", 0.0578, 0.717, 0.0667], ["O", 0.8831, 0.0467, 0.5985], ["O", 0.3996, 0.8526, 0.2459], ["O", 0.4204, 0.0555, 0.0832], ["O", 0.5043, 0.6444, 0.7419], ["O", 0.9239, 0.8213, 0.4176], ["Dy", 0.4207, 0.02, 0.8784], ["O", 0.0755, 0.7193, 0.8625], ["Dy", 0.8352, 0.2778, 0.9837], ["Dy", 0.8005, 0.8093, 0.2547], ["O", 0.8, 0.2268, 0.7869], ["O", 0.3105, 0.3055, 0.0012], ["O", 0.4845, 0.3787, 0.7153], ["O", 0.1172, 0.3137, 0.1671], ["O", 0.614, 0.098, 0.594], ["O", 0.2834, 0.5042, 0.8498], ["O", 0.1796, 0.5445, 0.552], ["O", 0.249, 0.7574, 0.4306], ["O", 0.7117, 0.282, 0.4015], ["Dy", 0.3198, 0.4507, 0.4233], ["O", 0.4115, 0.0067, 0.4743], ["Dy", 0.3842, 0.6499, 0.91], ["Dy", 0.6224, 0.085, 0.0765], ["O", 0.5804, 0.15, 0.2837], ["Dy", 0.1015, 0.3731, 0.5638], ["O", 0.9507, 0.6336, 0.2249], ["Dy", 0.6605, 0.5288, 0.0852], ["O", 0.9726, 0.0044, 0.8497], ["O", 0.4239, 0.3619, 0.2665], ["O", 0.7233, 0.4417, 0.9142], ["Dy", 0.5787, 0.653, 0.3729], ["O", 0.6075, 0.922, 0.9384], ["O", 0.1711, 0.2573, 0.7131], ["Ta", 0.2893, 0.746, 0.2555], ["O", 0.2306, 0.0978, 0.2579], ["O", 0.9802, 0.3195, 0.8791], ["O", 0.6844, 0.9096, 0.4394], ["O", 0.2755, 0.29, 0.4868], ["O", 0.5809, 0.6779, 0.9728], ["O", 0.7987, 0.6567, 0.7424], ["Dy", 0.0517, 0.1878, 0.3056], ["O", 0.0937, 0.512, 0.0513], ["O", 0.4722, 0.4924, 0.0347], ["Dy", 0.6402, 0.7604, 0.8145], ["O", 0.6949, 0.8908, 0.6896], ["O", 0.3671, 0.8456, 0.9248], ["Ta", 0.5424, 0.5019, 0.6535], ["O", 0.9199, 0.0677, 0.3433], ["O", 0.6457, 0.9372, 0.1922], ["Ta", 0.5932, 0.316, 0.2664], ["O", 0.0922, 0.149, 0.5006]]}, "run_times": ["r²SCAN and HSE06 on the channel's crystal in our DFT code (4 atoms): 11 s on 16 vCPUs (Intel Xeon).", "melt, quench and vibrations of the glass with PET-MAD, 6 runs (97 atoms): 867 to 1,412 s each on 4 vCPUs (Intel Xeon).", "r²SCAN relaxation of the glass in our DFT code, 6 runs (97 atoms): 192 to 1,013 s each on 16 vCPUs (Intel Xeon).", "levels of the glass in our DFT code, once with HSE06 and twice with dielectric-dependent PBE0, 6 runs (97 atoms): 287 to 488 s each on 16 vCPUs (Intel Xeon).", "melt and quench of the insulator on the channel with PET-MAD, 10 runs (285 atoms): 912 to 1,509 s each on 16 vCPUs (AMD EPYC, Intel Xeon).", "r²SCAN relaxation of the stack in our DFT code, 10 runs (375 atoms): 426 to 1,205 s each on 16 vCPUs (Intel Xeon)."]}